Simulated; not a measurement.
{"formula": "Rb2PrUS4", "space_group": "P2/m", "property": "band gap", "method": {"name": "HSE06, without phonons or spin–orbit coupling", "program": "our DFT code", "known_error": "We have no test on such magnets, and in our tests on four magnetic dioxides of actinides HSE06 missed the measured gap by 0.3 eV on average."}, "notes": ["Real 4f levels can lie within the gap, and absorb light below it.", "HSE06 with spin–orbit coupling isn't set up here for magnets.", "Spin–orbit coupling, which is left out, splits a partly filled f shell, and may change this gap markedly.", "Coordinates of k are in the reciprocal axes of the conventional cell.", "The remaining notes are on the crystal's structure and ground state.", "Pr is calculated as trivalent, with its 4f electrons held in the core, so their moment and levels are left out. Its PAW file is pslibrary's, regenerated with an added f projector that was set by agreement with VASP.", "A partly filled 5f shell has several states in r²SCAN, and a calculation can end in one that is up to 0.1 eV per atom above the lowest, with another gap and another ranking of the magnetic orders.", "The ground state's moments on uranium are the spins alone, without the orbital moments that spin–orbit coupling brings. The real moments on uranium, and their order, may be quite different, or they may vanish.", "r²SCAN puts the filled 5f levels of uranium too high and the empty ones too low, which can close a gap, and then makes its magnetic order unreliable.", "r²SCAN+rVV10 can give a metal moments that are too large, or that the real one lacks, and can choose the wrong order."], "caution": "The crystal's structure or ground state is in some doubt; see the notes after the results.", "values": {"band_gap_eV": 0.71, "gap_type": "direct", "valence_top_at": "zone-boundary point k = (0.5, 0.5, −0.5)", "conduction_bottom_at": "zone-boundary point k = (0.5, 0.5, −0.5)", "least_direct_gap_eV": 0.71, "band_gap_with_spin_orbit_eV": null}, "structure": {"cell": {"a": 7.262, "b": 4.198, "c": 8.005, "beta": 107.68}, "sites": [["Rb", "1a", 0, 0, 0], ["Rb", "1e", 0.5, 0.5, 0], ["Pr", "1f", 0, 0.5, 0.5], ["U", "1g", 0.5, 0, 0.5], ["S", "2m", 0.2383, 0, 0.7014], ["S", "2n", 0.2722, 0.5, 0.3016]], "relaxed_in": "r²SCAN+rVV10", "starting_structure": "a calculated one from the Alexandria database"}, "ground_state": {"method": "r²SCAN+rVV10", "program": "our DFT code", "energy_above_hull_meV_per_atom": 0, "band_gap_eV": 0.0, "magnetic_order_without_4f_moments": "ferromagnetic", "kind_of_order_is_decided_in_this_method": false}, "notes_on_the_results": {"notes": ["Both edges belong to the majority spin.", "The structure was relaxed as a metal's, since r²SCAN+rVV10 leaves it no gap.", "The remaining notes are on the crystal's structure and ground state.", "The magnetic order is undecided, since the lowest states are too close to rank with confidence.", "The ground state's bands, in r²SCAN+rVV10, touch or overlap only slightly, and that functional can close a real gap."]}, "run_times": {"this_property": ["Our DFT code, HSE06 single point with band energies, 3 runs (8 atoms, 72 k-points, spin-polarised): from 9.0 min (bands at 8 k-points) to 26 min (bands at 5 k-points) on 16 vCPUs (Intel Xeon), summing to 54 min.", "Our DFT code, PBEsol+U single point, 2 runs (8 atoms, 12 k-points, spin-polarised): 5 to 65 s each on 4 vCPUs (AMD EPYC).", "Our DFT code, PBEsol+U search for the lowest filling of the orbitals (8 atoms, 12 k-points, spin-polarised, light settings): 52 s on 4 vCPUs (AMD EPYC).", "Together these used 15 vCPU-hours."]}}